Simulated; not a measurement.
{"formula": "MgF2", "space_group": "P4_2/mnm", "property": "the optical frequencies, with the atoms that move in each", "method": {"name": "lattice dynamics at Γ, starting from the crystal as relaxed in r²SCAN+D4", "program": "our DFT code", "run_in": "r²SCAN+D4", "as_run": ["Our DFT code calculated the vibrations at Γ from displacements in r²SCAN+D4, for the relaxed crystal."], "in_general": "The harmonic frequencies at the zone centre of the primitive cell are calculated in the ground state's own method and magnetic order, for a metal or an insulator. They leave out the longitudinal shift, anharmonicity and the rest of the zone, so they can't show that a crystal is stable. Against 15 or more crystals' measurements, r²SCAN's and HSE06's highest frequency was typically 2 or 3% off, more if soft. Our DFT code gives the force constants, or VASP the forces on displaced atoms, from which our own scripts take them. The scripts impose the crystal's symmetry and the acoustic sum rule, and find the modes."}, "notes": ["Our DFT code calculated the vibrations at Γ from displacements in r²SCAN+D4, for the relaxed crystal."], "structure": {"cell": {"a": 4.611, "c": 3.041}, "sites": [["Mg", "2a", 0, 0, 0], ["F", "4f", 0.3028, 0.3028, 0]], "relaxed_in": "r²SCAN+D4", "starting_structure": "a measured one from the Crystallography Open Database"}, "values": {"lowest_optical_vibration_at_Γ_in_cm⁻¹": 82, "highest_vibration_at_Γ_without_the_longitudinal_shift_in_cm⁻¹": 522}, "notes_on_the_results": {"notes": ["Optical vibrations at Γ in cm⁻¹, each with the element that has the largest share of its kinetic energy: 82 (100% F), 207 (55% Mg), 246 (×2, 72% F), 301 (100% F), 301 (×2, 100% F), 412 (61% Mg), 418 (100% F), 421 (×2, 98% Mg), 436 (55% F), 467 (×2, 66% F), 522 (100% F). In a polar crystal these are the transverse frequencies.", "Each element's frequency in cm⁻¹, if one of its atoms moved in every primitive cell, all in step, with the other atoms held, as a root mean square over sites and directions: Mg 352 and F 329. That leaves out the forces between an atom and its own copies, the nearest 3.0 Å away, so an atom that moved alone could be far faster. The root mean square of all the frequencies at Γ, with the three acoustic ones as zero, is 337 cm⁻¹."]}, "run_times": {"this_calculation": ["Our DFT code, r²SCAN+D4 finite-difference Γ-point phonons with their ground state (6 atoms, 128 k-points): 47 s on 4 vCPUs (Intel Xeon)."]}}